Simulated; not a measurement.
{"property": "migration barrier of a dopant or an impurity", "host": "Ge", "host_structure": "diamond-cubic", "guest": "Al", "defect": "interstitial Al", "charge": 1, "unpaired_electrons": 0, "choice_of_charge": "A rough first look in r²SCAN tried the charges +3 and +1. This one was taken as the lowest of those over part of the gap. It needn't be the stable one at a given Fermi level.", "definition": "The highest point of the lowest path that was found on which the guest can travel without end in at least one direction, counted from the defect's lowest form (a form is a relaxed local minimum), at a fixed charge and spin. As for diffusion in equilibrium, the path needn't pass through that form, though a guest that starts there has to get out of it first. The guest may take a host atom's site while that atom stays beside it (within 3.3 Å for the lowest form, unless the path has a lower one, and about 4.7 Å on the way, or 0.3 Å more in the larger cell). It leaves out the energy to form the defect, and any trapping at others.", "method": "Plane-wave PAW DFT in our DFT code, on the host's r²SCAN lattice, with the supercell fixed and all atoms free. Forms were relaxed from many starts and joined by climbing-image elastic bands, in r²SCAN at 420 eV, in 64 sites with 2×2×2 k-points. The search then went on from its low forms and hops in 216 sites with one mean-value k-point. In all it took 140 relaxations and 82 bands in r²SCAN. r²SCAN's barrier is from single points on the deciding structures, at 520 eV with 2×2×2 k-points. HSE06's adds to each of those the change from r²SCAN to HSE06 in the 64-site cell, where both relaxed the forms and the bands. HSE06 had no search of its own. The barrier has no spin polarisation. Single points at 420 eV, with the searches' k-points, then tested the lowest form and the highest saddle against r²SCAN's triplet and, if that lay under 2.5 eV above, against a start with opposite spins. Warnings about magnetism can come from those. A charged cell has a uniform background, and no correction, which would nearly cancel in a barrier. There is no zero-point, thermal, spin–orbit or added dispersion term.", "known_errors": "Against measured barriers of interstitials, r²SCAN missed 13 in covalent semiconductors, mostly silicon, by 0.11 eV on average (at worst 0.75 too low); 5 of H, Li and He in TiO₂, SnO₂ and In₂O₃ by 0.42 eV on average (at worst 1.15 too low); and 10 loosely measured ones, most in nitrides, by 0.43 eV on average (at worst 1.15 too low). HSE06 did about as well. None was of a halogen or in HfO₂, ZrO₂ or Al₂O₃, and a measured barrier can include trapping or be along a harder direction. The search can miss a lower form or path. A second one, with other random starts and twice the effort, moved 3 of 97 barriers by over 0.1 eV. VASP, on the same structures, came within 0.02 eV of 18 r²SCAN barriers of closed-shell defects in hosts with a gap, on average, and 0.11 at worst.", "migration_barrier_eV": {"r2SCAN": 1.08, "HSE06": 1.19}, "r2SCAN_barrier_is_for_travel": "in all three dimensions", "directions": {"about": "These are r²SCAN's as relaxed, and those by extent count from form A. Directions and planes are in the conventional cell, and stand for their equivalents, which together may span more dimensions than one path does. All but the lowest had a lighter search, and so are upper bounds.", "r2SCAN_barriers_by_extent_of_travel_eV": {"in all three dimensions": 1.07}}, "path": {"about": "Structures and energies here are r²SCAN's as relaxed, before the final single points, and energies count from form A. A letter stands for all of a form's copies by symmetry, and a hop may be taken either way. Up to five of the lowest forms are listed, with those on the path. Other atoms than those named may lie well off their sites.", "forms": {"A": {"r2SCAN_energy_eV": 0.0, "is": "Al between the sites. Nearest to the guest are 4 Ge at 2.58 to 2.59 Å and 6 Ge at 2.88 to 2.90 Å."}, "B": {"r2SCAN_energy_eV": 0.0, "is": "Al on a site of Ge, with a displaced Ge atom 2.5 Å from it. Nearest to the guest are 5 Ge at 2.40 to 2.60 Å."}, "C": {"r2SCAN_energy_eV": 0.19, "is": "Al on a site of Ge, with a displaced Ge atom 2.7 Å from it. Nearest to the guest are 5 Ge at 2.44 to 2.74 Å."}}, "hops": [{"hop": 1, "between": ["A", "A"], "largest_moves": "Al by 2.5 Å", "r2SCAN_energies_along_it_eV": [0.0, 0.37, 1.07, 0.68, 0.13, 0.02], "is_the_highest": true}], "a_sequence_of_hops_that_repeats": [1], "at_the_highest_saddle": "Nearest to the guest are 6 Ge at 2.52 to 2.55 Å.", "in_HSE06": "Its value is from another path than this one, which comes close in r²SCAN."}, "other_spins_with_energies_over_this_lowest_form": [{"unpaired_electrons": 2, "lowest_form_eV": {"r2SCAN_in_the_smaller_cell": 0.48}, "top_of_its_path_eV": {"r2SCAN_in_the_smaller_cell": 0.96}}], "r2SCAN_as_relaxed_by_sites_in_the_supercell_eV": {"64": 1.01, "216": 1.07, "64, for the larger cell's form and saddle": 1.01}, "structures": {"about": "The cells are the host's r²SCAN ones. The atoms are those within 4.5 Å of the guest, in Å from it, as r²SCAN relaxed them. The saddle needn't lie beside the lowest form.", "space_group": "Fd-3m (227)", "conventional_cell_ang": [[5.675, 0.0, 0.0], [0.0, 5.675, 0.0], [0.0, 0.0, 5.675]], "supercell_ang": [[0.0, -17.025, 0.0], [-17.025, 0.0, 0.0], [0.0, 0.0, -17.025]], "lowest_form": ["Al 0.00 0.00 0.00", "Ge 1.49 1.50 1.49", "Ge -1.50 -1.49 1.49", "Ge 1.49 -1.49 -1.50", "Ge -1.49 1.49 -1.49", "Ge -0.01 -2.88 -0.01", "Ge -0.01 0.01 2.88", "Ge 2.88 0.01 -0.01", "Ge -0.01 2.90 -0.01", "Ge -2.90 0.01 -0.01", "Ge -0.01 0.01 -2.90"], "highest_saddle": ["Al 0.00 0.00 0.00", "Ge 0.77 -0.77 2.28", "Ge -0.77 0.77 -2.28", "Ge -2.29 -0.78 -0.79", "Ge 0.78 2.29 -0.79", "Ge -0.78 -2.29 0.79", "Ge 2.29 0.78 0.79", "Ge -2.11 2.11 2.10", "Ge 2.11 -2.11 -2.10", "Ge -0.72 0.72 3.57", "Ge 0.72 -0.72 -3.57", "Ge -3.57 0.71 0.71", "Ge -0.71 3.57 0.71", "Ge 3.57 -0.71 -0.71", "Ge 0.71 -3.57 -0.71"]}, "warnings_in_any_run_including_those_set_aside": {"cutoff_below_recommended": "The cutoff of 420 eV is below the recommended 500 eV.", "neb_end_point": "The last end point has a residual force of 0.0616 eV/Å, so the barrier from this end point is underestimated.", "lost_moment": "An atom or the cell lost its initial magnetic moment.", "changed_spin": "The magnetic moment of an atom or the cell changed by 0.1 Bohr magnetons between two SCF runs.", "neb_electronic_states": "The barrier may be based on energies from two different electronic states.", "gap_may_close": "At the first end point and image 1 and image 4 and the last end point: The band gap may be spurious or overestimated because this calculation uses exact exchange with too few k-points.", "excitonic_instability": "This calculation may have missed a lower-energy state that has a band gap or unpaired electrons."}, "run_times": ["a first look at one charge, with several r²SCAN relaxations side by side, in our DFT code (65 atoms): 482 s on 16 vCPUs (AMD EPYC).", "a stretch of the search, which is many r²SCAN relaxations and elastic bands, in our DFT code, 3 runs (65 atoms): 5,754 to 6,440 s each on 16 vCPUs (AMD EPYC).", "r²SCAN single point, in our DFT code, 6 runs (65 atoms): 37 to 95 s each on 16 vCPUs (AMD EPYC).", "a stretch of the search, which is many r²SCAN relaxations and elastic bands, in our DFT code, 8 runs (65 to 217 atoms): 1,292 to 7,397 s each on 32 vCPUs (AMD EPYC, Intel Xeon).", "r²SCAN single point, at the higher cutoff and on the finer mesh, in our DFT code, 4 runs (217 atoms): 468 to 487 s each on 16 vCPUs (AMD EPYC).", "relaxations in r²SCAN and then in HSE06, in our DFT code, 4 runs (65 atoms): 270 to 804 s each on 16 vCPUs (AMD EPYC).", "elastic bands in r²SCAN and then in HSE06, with their ends' relaxations, in our DFT code, 2 runs (65 atoms): 1,341 to 2,257 s each on 16 vCPUs (AMD EPYC).", "HSE06 single point, in our DFT code, 2 runs (65 atoms): 352 to 587 s each on 16 vCPUs (AMD EPYC).", "r²SCAN single points that test a closed shell against spin-polarised states, in our DFT code (217 atoms): 779 s on 32 vCPUs (AMD EPYC).", "r²SCAN and HSE06 single points that test a closed shell against spin-polarised states, in our DFT code, 2 runs (65 atoms): 1,941 to 1,958 s each on 16 vCPUs (AMD EPYC).", "r²SCAN single point, at the higher cutoff and on the finer mesh, in our DFT code, 3 runs (217 atoms): 501 to 526 s each on 32 vCPUs (AMD EPYC).", "elastic bands in r²SCAN and then in HSE06, with their ends' relaxations, in our DFT code (65 atoms): 1,471 s on 32 vCPUs (AMD EPYC)."]}